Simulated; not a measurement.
{"material": "amorphous SiO₂/largely crystalline HfO₂ with an oxide layer of 50% Ba and 50% Nd", "family": "dipole layers between amorphous silica and largely crystalline hafnia", "design": {"dopant": "Ba", "codopant": "Nd", "share": 50}, "added_cations_1e14_per_cm2": {"Ba": 3.63, "Nd": 3.63}, "method": "Learned potentials made this structure. NEP89 quenched the two films, and PET-MAD relaxed them, and then, with every mass set to 25 u, melted the middle of the stack at 5000 K, held it at 3200 K for 4.5 ps, cooled it to 1400 K in 9 ps and then to 100 K, and relaxed it. r²SCAN in our DFT code at 500 eV (PAW, Γ point, dipole correction) then relaxed it for up to 12 steps, towards 0.12 eV/Å. Atoms tagged 0 stayed where the potentials put them, and those tagged 2 moved as one body. The undoped stacks' and crystalline oxides' values were calculated beforehand in our DFT code, with the same PAW files. A threshold shift is the vacuum step of a blank, which is the same stack with a layer of HfO₂, less this stack's. The learned potential is poor for open 4f shells, so it melted La in place of Nd, and only the DFT relaxation tells the two apart. There Nd is trivalent, with its 4f electrons held in the core, so their levels are left out of the gap.", "check_against_measurements": "This method missed its check: for six elements, differences between mean shifts were 0.32 V off, where 0.25 was allowed and predicting no change gives 0.44. That supports a large change's direction, and not its size. The other quantities are unchecked. No measured shift was compared for Ba. No measured shift was compared for Nd.", "limits": "There is no silicon channel, gate metal or fixed charge, and the layer was put at the interface by hand. The potentials have no explicit long-range electrostatics. PET-MAD's energies favour large dipoles more than r²SCAN's do, so it probably exaggerates differences between layers. The slab's free faces can set its gap. The melt's height is fixed by an assumed volume for each oxide, which the added thickness mostly repeats.", "note": "This is one small glass. Its step scatters from glass to glass by 0.6 to 1.2 V, depending on the layer, so only the mean of many is a prediction. A state's shares are as our DFT code divides it among the atoms, and another division would give other shares.", "caution": "Some of these results are doubtful; see the notes after them.", "zero_of_the_shifts": "The blank only adds HfO₂ to HfO₂, which should shift nothing, yet its vacuum step lies 0.26 ± 0.05 V from that of the stack with no layer, for an unknown cause. So the zero of these shifts is unsure by about that much, and those from the blank were mostly more negative than the measured ones.", "threshold_shift_of_all_cells_V": {"mean": -1.04, "standard_error": 0.076, "cells": 128, "mean_from_the_stack_with_no_layer": -0.775}, "r2SCAN": {"vacuum_step_hafnia_less_silica_eV": -1.505, "slab_gap_eV": 4.058, "highest_filled_state_shares": {"Si": 0.03, "O": 0.94, "Hf": 0.0, "Ba": 0.02, "Nd": 0.01}, "lowest_empty_state_shares": {"Si": 0.0, "O": 0.4, "Hf": 0.6, "Ba": 0.0, "Nd": 0.0}, "threshold_shift_V": 0.257, "largest_force_left_eV_per_angstrom": 0.081, "dopants": {"Ba": {"effective_coordination_number": 5.45, "oxygen_bond_angstrom": 2.698, "share_of_its_oxygens_on_Si": 0.6, "share_of_its_oxygens_on_Hf": 0.4}, "Nd": {"effective_coordination_number": 5.35, "oxygen_bond_angstrom": 2.385, "share_of_its_oxygens_on_Si": 0.44, "share_of_its_oxygens_on_Hf": 0.56}}, "Si_O_Si_bridges": 44, "oxygens_on_one_Si": 9, "O_O_bonds": 0}, "structure_from_the_learned_potentials": {"cell_angstrom": [10.5, 10.5, 30.0], "elements": "Si O O O O O O Si O Si O O Si O Si Si O O O O O O O Si O Si Si Si O Si O O Si O Si O O O Si Si O O O O O O Si Si O O O O O O Si Si O O O O O Si Si O O O O Si O Si O Si Hf O O Hf O O Hf Hf Hf O O Hf O O Hf O O O O O O Hf Hf O O Hf O O O O O O O O Hf O O Hf O O Hf Hf O O Hf O O O O O O Hf O Hf O O O Hf O O O Hf Hf Hf Hf O O O O O Hf Hf Ba Nd Nd Nd O O O O Ba Ba Ba O O Nd O O O O", "tags": "111010101010111010011001010101100011111010010110000111001101001101000001211112221112221121212212111211121112221221221211222121111212212121212222111111111111111111", "positions_angstrom": [[8.416, 3.549, 11.868], [3.291, 10.2, 11.015], [0.775, 4.782, 13.442], [4.388, 4.452, 6.372], [5.759, 6.009, 10.522], [7.135, 4.186, 6.305], [2.08, 1.985, 11.985], [8.097, 5.47, 6.68], [7.33, 2.457, 12.425], [2.338, 1.19, 6.116], [6.444, 1.314, 10.121], [5.652, 2.505, 7.749], [5.339, 7.468, 9.986], [7.983, 6.589, 10.227], [9.964, 5.753, 13.186], [0.326, 8.301, 8.741], [8.332, 8.436, 12.103], [5.387, 7.601, 8.349], [7.51, 8.94, 7.283], [6.755, 10.478, 12.469], [2.898, 3.926, 15.062], [2.685, 3.723, 8.084], [7.8, 0.941, 7.873], [0.553, 1.882, 11.221], [9.202, 10.196, 5.727], [6.335, 1.356, 11.745], [0.176, 9.542, 6.059], [1.539, 4.845, 14.904], [9.549, 5.746, 5.979], [3.394, 1.272, 11.306], [10.144, 6.585, 11.777], [5.148, 8.707, 6.088], [6.307, 1.23, 8.521], [0.181, 9.492, 7.673], [2.633, 8.7, 10.908], [4.257, 5.235, 13.236], [9.658, 8.388, 9.822], [6.022, 8.047, 13.4], [7.291, 5.286, 9.526], [5.132, 10.328, 6.344], [8.632, 4.761, 12.973], [1.743, 5.409, 6.144], [5.978, 4.854, 8.586], [9.903, 2.918, 11.735], [0.517, 6.892, 7.951], [3.508, 2.04, 9.84], [4.383, 4.669, 14.733], [0.481, 6.482, 6.377], [0.49, 7.967, 5.591], [2.345, 2.781, 5.658], [3.814, 0.568, 5.798], [3.783, 7.589, 10.502], [1.654, 8.596, 9.632], [0.092, 0.394, 11.378], [2.765, 4.144, 6.514], [6.256, 7.944, 7.019], [7.765, 4.039, 10.484], [6.114, 8.69, 10.722], [8.501, 5.274, 8.256], [4.762, 1.722, 12.059], [6.557, 0.323, 5.681], [7.849, 10.387, 6.612], [6.723, 8.854, 12.231], [2.116, 8.294, 12.369], [1.267, 0.123, 5.486], [0.953, 2.505, 9.741], [5.297, 0.058, 7.97], [2.272, 2.344, 8.829], [1.971, 1.234, 7.7], [5.749, 4.013, 7.195], [7.004, 6.656, 6.4], [9.026, 7.475, 10.972], [9.895, 2.231, 24.078], [7.016, 9.236, 18.861], [6.639, 2.19, 18.711], [8.009, 3.992, 18.837], [9.368, 2.381, 19.125], [3.497, 3.98, 24.505], [2.055, 7.478, 22.983], [4.646, 5.728, 24.071], [5.673, 2.321, 20.47], [9.773, 0.432, 20.615], [4.315, 6.102, 18.752], [9.893, 5.73, 24.087], [5.895, 5.729, 22.486], [5.937, 0.478, 24.452], [0.515, 2.088, 20.347], [1.408, 3.951, 20.722], [8.745, 7.481, 24.514], [3.752, 1.07, 17.243], [8.749, 0.487, 24.513], [1.821, 0.478, 20.817], [8.746, 3.979, 24.508], [4.644, 9.226, 24.077], [0.356, 9.214, 20.358], [0.645, 9.224, 22.502], [4.559, 3.909, 20.191], [0.559, 5.804, 20.33], [9.711, 6.75, 14.414], [0.688, 3.982, 24.451], [1.744, 9.201, 18.848], [1.798, 7.509, 20.889], [7.115, 3.93, 20.798], [3.173, 9.227, 22.689], [6.979, 5.782, 18.824], [4.275, 9.178, 18.828], [3.137, 7.572, 19.308], [8.424, 2.232, 22.689], [0.689, 0.48, 24.451], [7.31, 7.48, 22.98], [8.012, 3.611, 16.857], [3.497, 7.478, 24.504], [9.896, 9.23, 24.088], [5.577, 5.766, 20.312], [8.423, 9.232, 22.702], [3.169, 5.729, 22.688], [2.699, 0.246, 15.677], [0.652, 2.229, 22.496], [4.501, 7.536, 20.809], [7.032, 0.479, 20.816], [0.643, 5.733, 22.5], [3.176, 2.227, 22.695], [5.938, 3.985, 24.452], [8.314, 0.412, 19.086], [3.498, 0.476, 24.508], [5.677, 9.25, 20.378], [2.052, 8.93, 15.906], [0.94, 1.049, 15.223], [9.772, 7.449, 20.441], [7.311, 0.482, 22.985], [8.772, 7.107, 17.206], [8.422, 5.732, 22.698], [5.937, 7.475, 24.447], [8.252, 7.562, 19.043], [7.308, 3.982, 22.98], [3.0, 0.33, 19.006], [4.644, 2.229, 24.084], [6.999, 7.506, 20.809], [5.898, 2.235, 22.501], [9.534, 9.288, 18.755], [0.687, 7.481, 24.461], [5.898, 9.225, 22.494], [2.059, 3.978, 22.979], [2.06, 0.478, 22.981], [3.083, 4.129, 17.897], [0.469, 7.283, 16.642], [10.218, 2.274, 16.711], [3.76, 7.808, 14.196], [4.484, 0.686, 20.321], [3.978, 10.217, 14.392], [9.596, 5.078, 19.253], [1.972, 6.377, 15.113], [3.498, 4.849, 11.006], [7.319, 5.894, 15.441], [0.032, 9.568, 13.387], [5.486, 3.552, 15.18], [1.588, 6.278, 18.619], [6.39, 1.843, 16.377], [0.586, 4.412, 16.142], [1.513, 1.834, 18.596], [8.349, 0.818, 17.056], [4.662, 5.98, 15.654]]}, "structure_after_r2SCAN": {"cell_angstrom": [10.5, 10.5, 30.0], "elements": "Si O O O O O O Si O Si O O Si O Si Si O O O O O O O Si O Si Si Si O Si O O Si O Si O O O Si Si O O O O O O Si Si O O O O O O Si Si O O O O O Si Si O O O O Si O Si O Si Hf O O Hf O O Hf Hf Hf O O Hf O O Hf O O O O O O Hf Hf O O Hf O O O O O O O O Hf O O Hf O O Hf Hf O O Hf O O O O O O Hf O Hf O O O Hf O O O Hf Hf Hf Hf O O O O O Hf Hf Ba Nd Nd Nd O O O O Ba Ba Ba O O Nd O O O O", "tags": "111010101010111010011001010101100011111010010110000111001101001101000001211112221112221121212212111211121112221221221211222121111212212121212222111111111111111111", "positions_angstrom": [[8.422, 3.613, 11.866], [3.286, 10.186, 10.982], [0.771, 4.978, 13.227], [4.388, 4.452, 6.372], [5.788, 6.049, 10.546], [7.135, 4.186, 6.305], [2.04, 1.957, 11.971], [8.097, 5.47, 6.68], [7.313, 2.525, 12.378], [2.338, 1.19, 6.116], [6.454, 1.359, 10.111], [5.652, 2.505, 7.749], [5.338, 7.499, 9.984], [7.837, 6.87, 9.882], [9.904, 5.856, 13.042], [0.326, 8.301, 8.741], [8.182, 8.418, 12.039], [5.387, 7.601, 8.349], [7.51, 8.94, 7.283], [6.74, 10.545, 12.469], [2.803, 4.034, 14.842], [2.685, 3.723, 8.084], [7.8, 0.941, 7.873], [0.53, 1.928, 11.174], [9.202, 10.196, 5.727], [6.316, 1.414, 11.725], [0.176, 9.542, 6.059], [1.435, 4.946, 14.723], [9.549, 5.746, 5.979], [3.368, 1.251, 11.314], [9.929, 6.555, 11.569], [5.148, 8.707, 6.088], [6.307, 1.23, 8.521], [0.181, 9.492, 7.673], [2.627, 8.688, 10.863], [3.965, 5.568, 13.067], [9.684, 8.51, 9.838], [5.871, 8.164, 13.394], [7.275, 5.372, 9.489], [5.132, 10.328, 6.344], [8.619, 4.79, 13.01], [1.743, 5.409, 6.144], [5.978, 4.854, 8.586], [9.895, 2.964, 11.735], [0.517, 6.892, 7.951], [3.491, 2.013, 9.839], [4.246, 4.845, 14.477], [0.481, 6.482, 6.377], [0.49, 7.967, 5.591], [2.345, 2.781, 5.658], [3.814, 0.568, 5.798], [3.772, 7.574, 10.47], [1.682, 8.586, 9.571], [0.025, 0.452, 11.22], [2.765, 4.144, 6.514], [6.256, 7.944, 7.019], [7.816, 4.232, 10.524], [6.001, 8.791, 10.711], [8.501, 5.274, 8.256], [4.745, 1.758, 12.029], [6.557, 0.323, 5.681], [7.849, 10.387, 6.612], [6.605, 8.93, 12.216], [2.033, 8.282, 12.294], [1.267, 0.123, 5.486], [0.959, 2.593, 9.726], [5.297, 0.058, 7.97], [2.272, 2.344, 8.829], [1.971, 1.234, 7.7], [5.749, 4.013, 7.195], [7.004, 6.656, 6.4], [8.881, 7.56, 10.832], [9.506, 2.485, 23.726], [6.654, 9.482, 18.497], [6.279, 2.462, 18.35], [7.677, 4.225, 18.484], [9.013, 2.593, 18.771], [3.108, 4.234, 24.152], [1.665, 7.733, 22.631], [4.256, 5.982, 23.719], [5.318, 2.583, 20.12], [9.419, 0.678, 20.276], [3.984, 6.367, 18.418], [9.504, 5.984, 23.734], [5.506, 5.983, 22.134], [5.548, 0.732, 24.1], [0.159, 2.333, 19.992], [1.081, 4.186, 20.388], [8.356, 7.736, 24.161], [3.474, 1.288, 16.891], [8.359, 0.741, 24.161], [1.461, 0.73, 20.454], [8.357, 4.233, 24.156], [4.254, 9.48, 23.724], [0.002, 9.459, 20.007], [0.255, 9.478, 22.149], [4.213, 4.173, 19.86], [0.212, 6.038, 19.989], [9.689, 6.926, 14.213], [0.299, 4.236, 24.099], [1.384, 9.441, 18.488], [1.44, 7.766, 20.544], [6.764, 4.169, 20.45], [2.783, 9.481, 22.337], [6.667, 6.024, 18.482], [3.923, 9.425, 18.486], [2.798, 7.823, 18.979], [8.035, 2.486, 22.337], [0.299, 0.734, 24.099], [6.921, 7.735, 22.627], [7.752, 3.82, 16.52], [3.107, 7.732, 24.151], [9.506, 9.484, 23.736], [5.242, 6.028, 19.956], [8.034, 9.487, 22.35], [2.78, 5.983, 22.336], [2.44, 0.445, 15.323], [0.262, 2.484, 22.143], [4.143, 7.797, 20.478], [6.663, 0.734, 20.459], [0.254, 5.987, 22.147], [2.786, 2.482, 22.342], [5.548, 4.239, 24.099], [7.967, 0.652, 18.738], [3.108, 0.731, 24.155], [5.325, 9.507, 20.019], [1.826, 9.11, 15.615], [0.63, 1.178, 14.946], [9.423, 7.679, 20.068], [6.922, 0.736, 22.633], [8.547, 7.314, 16.907], [8.033, 5.986, 22.346], [5.547, 7.729, 24.095], [7.913, 7.819, 18.679], [6.919, 4.236, 22.627], [2.648, 0.572, 18.637], [4.254, 2.483, 23.732], [6.64, 7.769, 20.454], [5.508, 2.489, 22.149], [9.181, 9.543, 18.424], [0.298, 7.735, 24.109], [5.508, 9.479, 22.142], [1.67, 4.232, 22.626], [1.671, 0.732, 22.628], [2.745, 4.364, 17.615], [0.257, 7.507, 16.362], [9.912, 2.432, 16.42], [3.557, 7.899, 14.099], [4.118, 0.963, 19.944], [3.66, 10.364, 14.014], [9.283, 5.23, 18.969], [1.862, 6.445, 15.123], [3.539, 4.837, 10.817], [7.143, 6.127, 15.096], [-0.112, 9.627, 13.207], [5.402, 3.732, 14.661], [1.24, 6.518, 18.286], [6.121, 2.12, 16.074], [0.415, 4.426, 15.861], [1.139, 2.06, 18.22], [8.023, 1.012, 16.706], [4.555, 6.075, 15.489]]}, "notes_on_the_results": {"known_limit": "Where our DFT code holds a lanthanide's 4f shell in the core, it uses pslibrary's PAW files with an added f projector. That projector was set by agreement with VASP, so a repeat in VASP isn't wholly independent. "}, "run_times": ["melt and quench of 2 cells with the learned potential PET-MAD, 64 runs (162 atoms): 2,136 to 4,537 s each on 4 vCPUs (AMD EPYC, Intel Xeon).", "r²SCAN relaxation in our DFT code, 128 runs (162 atoms): 134 to 1,223 s each on 16 vCPUs (AMD EPYC, Intel Xeon).", "HSE06 single point in our DFT code, 4 runs (162 atoms): 414 to 756 s each on 16 vCPUs (AMD EPYC, Intel Xeon)."]}